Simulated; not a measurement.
{"formula": "SmZnPO", "space_group": "R-3m", "property": "elastic stiffness", "method": {"name": "r²SCAN, from the stresses under strains of about 1% with the atoms relaxed, at 0 K", "program": "our DFT code", "known_error": "In our tests of r²SCAN on semiconductors and insulators without moments, the bulk modulus was typically 6% from the measured one (167 crystals), and the shear modulus 4%, mostly too high (57)."}, "notes": ["The constants are the independent ones, in Voigt's notation, with x along a and y in the plane of a and b.", "The first three moduli are a polycrystal's, as Hill's means of Reuss's and Voigt's bounds, and they give the sound speeds and the Debye temperature. The hydrostatic bulk modulus is a single crystal's, in the limit of zero pressure. The minimum conductivity is Cahill's estimate of what vibrations alone would carry in the same solid fully disordered, at high temperature, and isn't the crystal's.", "An elastically stable crystal can still have unstable vibrations.", "With 4f held in the core, any softening from those electrons' order or their response to a strain is left out. In our tests on 19 such crystals of trivalent lanthanides, eight of them elements, the bulk modulus was typically 4% from the measured one.", "The remaining notes are on the crystal's structure and ground state.", "Sm is calculated as trivalent, with its 4f electrons held in the core, so their moment and levels are left out. Its PAW file is pslibrary's, regenerated with an added f projector that was set by agreement with VASP.", "Sm's empty 4f level may really lie below the conduction band, and narrow the gap.", "The gap in r²SCAN is typically 20 to 30% too narrow, by our tests."], "caution": "The crystal's structure or ground state is in some doubt; see the notes after the results.", "structure": {"cell": {"a": 3.936, "c": 30.774}, "sites": [["Sm", "6c", 0, 0, 0.1192], ["Zn", "6c", 0, 0, 0.3038], ["P", "6c", 0, 0, 0.3863], ["O", "6c", 0, 0, 0.1947]], "relaxed_in": "r²SCAN", "starting_structure": "a calculated one from the Materials Project"}, "values": {"bulk_modulus_GPa": 107, "shear_modulus_GPa": 59.7, "young_modulus_GPa": 151, "poisson_ratio": 0.27, "elastically_stable": true, "elastic_constants_GPa": {"C11": 201, "C12": 76.4, "C13": 56.3, "C33": 188, "C44": 52.5, "C14": -1.9}, "density_g_per_cm3": 6.34, "hydrostatic_bulk_modulus_GPa": 107, "bulk_modulus_bounds_GPa": [107, 108], "shear_modulus_bounds_GPa": [59.2, 60.2], "universal_anisotropy_index": 0.09, "bulk_over_shear_modulus": 1.8, "young_moduli_along_x_y_z_GPa": [165, 165, 165], "linear_compressibilities_along_x_y_z_per_TPa": [2.88, 2.88, 3.6], "longitudinal_sound_speed_km_per_s": 5.43, "transverse_sound_speed_km_per_s": 3.07, "mean_sound_speed_km_per_s": 3.41, "debye_temperature_K": 394, "minimum_lattice_thermal_conductivity_W_per_m_K": 0.97}, "ground_state": {"method": "r²SCAN", "program": "our DFT code", "energy_above_hull_meV_per_atom": 0, "magnetic_order_without_4f_moments": "none"}, "notes_on_the_results": {"notes": ["The remaining notes are on the crystal's structure and ground state.", "Learned potentials relaxed some other structures of this formula and put them higher, and DFT didn't calculate them, so one may still be lower."]}, "run_times": {"this_property": ["Our DFT code, r²SCAN relaxation in a fixed cell for the elastic constants, 4 runs (8 atoms, 169 k-points, 4 steps): 9 to 10 s each on 16 vCPUs (AMD EPYC), summing to 38 s.", "Our DFT code, r²SCAN relaxation in a fixed cell for the elastic constants (8 atoms, 169 k-points, 3 steps): 12 s on 4 vCPUs (AMD EPYC).", "Together these used 11 vCPU-minutes."]}}